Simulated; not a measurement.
{"formula": "C16H12N2", "space_group": "P2_1/c", "property": "refractive index and optical absorption", "method": {"name": "r²SCAN+rVV10 by independent particles, moved to HSE06's gap, without excitons, local fields, phonons or spin–orbit coupling", "program": "dft", "known_error": "In our tests on three crystals of molecules or rare-gas atoms the refractive index was 6 to 9% too high, partly because their relaxed cells are denser than the measured ones."}, "notes": ["Local fields, which are strong in a molecule or a molecular ion, would lower the index most along its bonds, and can halve the birefringence.", "The onsets rest on HSE06's gap, which is too narrow in such crystals, and leave out excitons, which lower a real edge and so take back much of that error, or reverse it. In our two tests, that gap lay 0.3 and 0.4 eV above the measured edge of absorption.", "Coordinates of k are in the reciprocal axes of the conventional cell.", "The remaining notes are on the crystal's structure and ground state.", "In a crystal of molecules, the gap in r²SCAN+rVV10 was typically 35 to 45% narrower than by G₀W₀ in our tests."], "values": {"refractive_index_at_long_wavelengths": 1.83, "electronic_permittivity": 3.33, "refractive_index_at_589_nm": 1.89, "refractive_index_at_589_nm_by_polarisation": {"at 15° from c": 1.59, "along b": 1.81, "at 43° from a": 2.21}, "birefringence_at_long_wavelengths": 0.547, "birefringence_at_589_nm": 0.626, "abbe_number": 18, "onset_of_direct_absorption_at_1_per_μm_eV": 4.53, "onset_above_band_gap_eV": 0.05, "onset_of_direct_absorption_at_10_per_μm_eV": 4.53, "direct_absorption_at_589_nm_per_μm": 0, "efficiency_of_an_ideal_solar_cell_0.5_μm_thick_by_direct_absorption_percent": 0.0}, "structure": {"cell": {"a": 7.67, "b": 5.757, "c": 14.761, "beta": 117.59}, "sites": [["C", "4e", 0.0623, 0.0603, 0.4781], ["C", "4e", 0.1255, 0.0373, 0.2365], ["C", "4e", 0.2774, 0.0373, 0.5498], ["C", "4e", 0.3255, 0.0115, 0.3105], ["C", "4e", 0.3786, 0.2166, 0.6176], ["C", "4e", 0.3786, 0.6666, 0.0523], ["C", "4e", 0.4242, 0.1921, 0.3789], ["C", "4e", 0.4246, 0.6941, 0.8125], ["H", "4e", 0.0216, 0.2438, 0.4648], ["H", "4e", 0.0282, 0.5186, 0.9043], ["H", "4e", 0.3016, 0.1238, 0.1151], ["H", "4e", 0.3016, 0.6963, 0.4979], ["H", "4e", 0.3443, 0.1516, 0.8775], ["H", "4e", 0.347, 0.6666, 0.2597], ["N", "4e", 0.0357, 0.5564, 0.3266]], "relaxed_in": "r²SCAN+rVV10", "starting_structure": "a measured one from the Crystallography Open Database"}, "ground_state": {"method": "r²SCAN+rVV10", "program": "dft", "energy_above_hull_meV_per_atom": 208, "magnetic_order": "none"}, "notes_on_the_results": {"notes": ["Every transition is moved up by 0.73 eV, which makes the least direct gap 4.53 eV, as in HSE06. The band gap in HSE06 is 4.48 eV, and without phonons nothing is absorbed between the two.", "The transition across r²SCAN+rVV10's least direct gap, at the zone-boundary point k = (0, 0.5, 0.5), is allowed: its Kane energy 2|p|²/m is 2.37 eV, as a mean over polarisations. Several states lie at each end, and the Kane energy is summed over those at one end.", "Some polarisation reaches 1 per μm at 4.53 eV, and at 4.66 eV all of them do, a spread of 0.13 eV. The first polarisation lies at 49° from a and the last at 20° from c, 88° apart.", "Up to 12 eV, the mean ε₂, smoothed by 0.1 eV, has peaks of 5.1 at 4.7 eV, 4.5 at 5.5 eV, 4.4 at 6.2 eV and 2.5 at 8.8 eV.", "The remaining notes are on the crystal's structure and ground state.", "Its volume ends 6% smaller than in the measured structure from which it began. The calculation leaves out thermal and zero-point expansion."]}, "run_times": {"this_property": ["HSE06 single point with band energies (60 atoms, 12 k-points, bands at 7 k-points): 29 s on 16 vCPUs (AMD EPYC).", "r²SCAN+rVV10 single point with independent-particle optics (60 atoms, 32 k-points, 16-point k-mesh for the optics, 228 bands, k·p interpolation between the k-points): 29 s on 16 vCPUs (AMD EPYC).", "r²SCAN+rVV10 single point with independent-particle optics (60 atoms, 32 k-points, 1 k-point for the optics, 90 empty bands): 15 s on 16 vCPUs (AMD EPYC).", "Together these used 19 vCPU-minutes."]}}